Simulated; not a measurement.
{"reaction": "[RuO(OH)₄] + C₂H₂O₄ ⇌ [RuO₂(C₂O₄)(H₂O)] + 2 H₂O", "what": "Exchange of hydroxide, oxide or water for C₂H₂O₄, to give Ru(VI) with 1 × oxalate, at a net charge of 0", "ligand": {"name": "oxalate", "as_a_neutral_molecule": "C₂H₂O₄", "SMILES_without_its_movable_protons,_and_with_its_donors_numbered": "[O-:1]C(=[O:2])C([O-:3])=[O:4]"}, "about": "An equilibrium in water at 25 °C and infinite dilution, of the sort that decides what wet etches, cleans and polishes dissolve and keep in solution. A complex here has one central atom, and is given in its lowest form found, with whatever number of bound waters that has. Ions and ligands are crossed to fill series, so many of these species would really precipitate, polymerise or react further, or form too slowly to be seen, and none of that is considered.", "series": ["Exchange of hydroxide, oxide or water for C₂H₂O₄, to give M(VI) with 1 × oxalate, at a net charge of 0", "Exchange of hydroxide, oxide or water for L, with a charge of 0, to give Ru(VI) with 1 × L, at a net charge of 0", "Exchange of hydroxide, oxide or water for C₂H₂O₄, to give Ru(VI) with n × oxalate, at a net charge of 0", "Exchange of hydroxide, oxide or water for C₂H₂O₄, to give Ru(VI) with 1 × oxalate, at a net charge of q"], "method": {"solvent": "There are two models of the water, both inside a continuum. The fuller one gives each solute 12 explicit outer waters, beyond any that are bound to its centre. The other has no outer waters. The continuum has no hydrogen bonds, and hydrates small or highly charged ions too weakly, so without outer waters a reaction that neutralises charge is often too favourable by many powers of ten.", "structures": "The learned potential OrbMol-v2, with a cheap continuum and corrections from DFT, searched the number of bound waters, the donors, the protons' places, the shape and the conformation. The lowest forms were then relaxed in B3LYP-D4 by PySCF, in C-PCM water with SMD's radii, with def2-SVP on H to F, def2-TZVP on heavier atoms (less the main groups' f functions), and diffuse functions on N, chalcogens and halogens. They were ranked by their free energy in ωB97M-V, the main method, less 8 kJ/mol for each bound water, which is our estimate of its gain from outer waters. The lowest was given outer waters, as were any close second and any likely form with one or two more bound waters, which may last only among outer ones. The lowest of those was then taken, by that method and the potential's vibrations, or by DFT's own where those were in doubt. It's used in every method. The model with no outer waters uses the form from which that cluster was begun, which needn't be its own lowest. Except under its clusters, a species is described below as it is with no outer waters.", "outer_waters": "The learned potential searched about 250 arrangements of the outer waters on that form, and B3LYP-D4 relaxed the whole of the likeliest cluster in which the solute keeps its protons and ligands. Its vibrations are from one-sided differences of DFT's forces, less the potential's estimate of their anharmonic error. A solute X has the chemical potential of X(H₂O)₁₂, less that of (H₂O)₁₂ at a twelfth of the liquid's concentration. One minimum so stands for the liquid's many arrangements. Bound waters may come off as it relaxes, which leaves more than 12 outer ones, and those further ones are subtracted at water's own chemical potential. The solute's conformation isn't searched again among the waters, so it may keep an inner hydrogen bond that they would really open. A free ligand, or an ion with only water's ligands, usually has the mean of two or three independent searches. Any CCSD(T) value with outer waters is ωB97M-V's, plus what CCSD(T) changes in the reaction without them, in which each proton is for this counted as H₃O⁺ less H₂O. There is none if a species has another form among the waters.", "free_energies": "All methods share the terms for nuclear motion: a rigid rotor with B3LYP-D4's unscaled harmonic vibrations, from differences of its forces, with Grimme's free-rotor entropy for modes under about 100 cm⁻¹. Small imaginary wavenumbers, which waters' nearly free turns often give, count as real. The terms include the spin's multiplicity and the symmetry number, which for a complex and its clusters is that of its donors on the nearest ideal polyhedron, halved if it's chiral and its ligand isn't. A linear complex has the whole molecule's, if that is larger. Other forms, conformers and orbital degeneracy aren't counted. Solutes are at 1 mol/L, and water is the pure liquid.", "stand_ins": "So it searched again, with a closed-shell element standing in for the centre, for the outer waters of [RuO(OH)₄], and for the outer waters of [RuO₂(C₂O₄)(H₂O)]. DFT relaxed both results with the real element, and the second was taken if it was clearly lower or a new form.", "energies": "Final energies are single points by PySCF, in the def2-TZVPD basis with density fitting, in SMD's continuum of water at 25 °C, with SMD18's radii for Br and I and at least 2 Å for each metal. Elements past Kr have def2's scalar-relativistic core potentials, and there is no other relativity, no spin–orbit coupling and no counterpoise correction. The second continuum is C-PCM, with 1.2 times the van der Waals radii (1.32 Å for H, and at least 2.4 Å for metals) and no surface tensions. The values in a vacuum are on the same structures. There most ions with two or more negative charges don't bind their last electrons, which only the basis holds in. Open shells are unrestricted. Several fillings of the centre's open shell were tried where its levels lie close.", "water": "With outer waters, a water molecule's chemical potential is the step from (H₂O)₁₂ to (H₂O)₁₃, by the means of about 16 searches of each. Without them, it's that of one molecule in the continuum, at 55.34 mol/L.", "properties": "Charges, spins and Wiberg's bond orders are of ωB97M-V's orbitals in SMD, in intrinsic atomic orbitals that are built on the free atoms' Hartree–Fock orbitals. The frontier levels are that calculation's too, where the lowest empty one is often a diffuse state, and the dipole is about the centre of mass.", "tests": "Of 464 species that were searched again with twice the starts, 13 came out over 14 kJ/mol lower with outer waters, which is 2.5 powers of ten in a constant, and 13 as much higher. The largest fall was 25 kJ/mol. Of 925 searches of outer waters on ions that had several, 1 ended over 25 kJ/mol above their middle one, or the lower of two. Such a stray is left out, but wouldn't be noticed in a complex with a ligand, which nearly always has only one. In 189 reactions with no outer waters, ωB97M-V/def2-QZVPPD was 2.9 kJ/mol from the main method on average (4.2% of their free energies' mean size). In 189 reactions with no outer waters, ωB97M-V by Psi4 was 0.9 kJ/mol from the main method on average (1.3% of their free energies' mean size).", "runs": "The runs below include those on rival forms, whose warnings needn't apply to the forms that are used."}, "doubts": ["Some of these results are doubtful; see the notes after them."], "free_energy's_parts_kJ_per_mol": {"ωB97M-V energy in a vacuum": 134.1, "ωB97M-V SMD solvation": -99.4, "B3LYP-D4 nuclear motion, with spin and symmetry": -27.9, "total with no outer waters": 6.8, "ωB97M-V change to the model with outer waters": -16.7, "total with 12 outer waters": -9.9}, "species": [{"species": "[RuO(OH)₄]", "spin": "singlet", "spins_tried": ["triplet", "singlet"], "coordination_number": 5, "shape": "distorted square pyramidal", "bonds_to_the_centre": [{"donor": "O", "B3LYP-D4_lengths_Å": [1.636], "ωB97M-V_bond_orders": [1.68]}, {"donor": "OH", "B3LYP-D4_lengths_Å": [1.892, 1.893, 1.893, 1.893], "ωB97M-V_bond_orders": [0.7, 0.7, 0.7, 0.7]}], "ωB97M-V_charges_e": {"Ru": 1.88, "OH, on average": -0.37, "O": -0.41}, "most_positive_proton": {"on": "O", "ωB97M-V_charge_e": 0.408, "B3LYP-D4_bond_length_Å": 0.976}, "ωB97M-V_levels_eV": {"highest filled": -11.274, "lowest empty": -1.442}, "ωB97M-V_dipole_D": 0.6, "ωB97M-V_SMD_solvation_energy_kJ_per_mol": -49.8, "B3LYP-D4_zero_point_energy_kJ_per_mol": 158.2, "symmetry_number": 4, "searched": {"relaxations by the learned potential": 660, "constitutions ranked by DFT": 39, "forms that DFT began to relax": 20}, "other_forms": [{"form": "[RuO₂(OH)₂(H₂O)]", "spin": "triplet", "shape": "trigonal bipyramidal", "donors": {"O": 2, "OH": 2, "H₂O": 1}}], "forms_compared_with_outer_waters": {"about": "Each is from its own search, and as DFT left it. Their free energies are by ωB97M-V and the learned potential's vibrations, and are unsure by about 10 kJ/mol. ", "forms": [{"form": "[RuO(OH)₄]", "spin": "singlet", "shape": "square pyramidal", "donors": {"OH": 4, "O": 1}, "free_energy_kJ_per_mol": 0}, {"form": "[RuO₂(OH)₂(H₂O)]", "spin": "triplet", "shape": "trigonal bipyramidal", "donors": {"O": 2, "OH": 2, "H₂O": 1}, "free_energy_kJ_per_mol": 9}]}, "its_clusters_with_outer_waters": [{"hydrogen_bonds_given_to_the_outer_waters": 3, "hydrogen_bonds_taken_from_them": 4, "ωB97M-V_charge_on_them_e": 0.06, "B3LYP-D4_bonds_to_the_centre_Å": {"O": [1.637], "OH": [1.889, 1.89, 1.891, 1.909]}, "ωB97M-V_chemical_potential_less_that_with_no_outer_waters_kJ_per_mol": 18.0}, {"hydrogen_bonds_given_to_the_outer_waters": 4, "hydrogen_bonds_taken_from_them": 5, "ωB97M-V_charge_on_them_e": 0.05, "B3LYP-D4_bonds_to_the_centre_Å": {"O": [1.636], "OH": [1.89, 1.891, 1.895, 1.902]}, "ωB97M-V_chemical_potential_less_that_with_no_outer_waters_kJ_per_mol": 11.6}, {"hydrogen_bonds_given_to_the_outer_waters": 3, "hydrogen_bonds_taken_from_them": 5, "ωB97M-V_charge_on_them_e": 0.02, "B3LYP-D4_bonds_to_the_centre_Å": {"O": [1.636], "OH": [1.887, 1.889, 1.899, 1.905]}, "ωB97M-V_chemical_potential_less_that_with_no_outer_waters_kJ_per_mol": 22.0}]}, {"species": "C₂H₂O₄", "spin": "singlet", "the_ligands'_movable_protons_are_on": {"carboxyl O": 2}, "most_positive_proton": {"on": "O", "ωB97M-V_charge_e": 0.444, "B3LYP-D4_bond_length_Å": 0.978}, "ωB97M-V_most_negative_donor's_charge_e": -0.55, "ωB97M-V_levels_eV": {"highest filled": -10.83, "lowest empty": 0.26}, "ωB97M-V_dipole_D": 4.28, "ωB97M-V_SMD_solvation_energy_kJ_per_mol": -45.9, "B3LYP-D4_zero_point_energy_kJ_per_mol": 126.8, "symmetry_number": 1, "searched": {"relaxations by the learned potential": 176, "constitutions ranked by DFT": 1, "forms that DFT began to relax": 4}, "its_clusters_with_outer_waters": [{"hydrogen_bonds_given_to_the_outer_waters": 2, "hydrogen_bonds_taken_from_them": 3, "ωB97M-V_charge_on_them_e": 0.19, "ωB97M-V_chemical_potential_less_that_with_no_outer_waters_kJ_per_mol": -1.9}, {"hydrogen_bonds_given_to_the_outer_waters": 2, "hydrogen_bonds_taken_from_them": 2, "ωB97M-V_charge_on_them_e": 0.16, "ωB97M-V_chemical_potential_less_that_with_no_outer_waters_kJ_per_mol": -6.9}, {"hydrogen_bonds_given_to_the_outer_waters": 2, "hydrogen_bonds_taken_from_them": 4, "ωB97M-V_charge_on_them_e": 0.23, "ωB97M-V_chemical_potential_less_that_with_no_outer_waters_kJ_per_mol": -8.8}]}, {"species": "[RuO₂(C₂O₄)(H₂O)]", "spin": "triplet", "spins_tried": ["triplet", "singlet"], "ωB97M-V_⟨S²⟩": 2.009, "coordination_number": 5, "shape": "trigonal bipyramidal", "opposite_each_other": ["H₂O and carboxyl O of C₂O₄"], "bonds_to_the_centre": [{"donor": "carboxyl O of C₂O₄", "B3LYP-D4_lengths_Å": [1.935, 2.009], "ωB97M-V_bond_orders": [0.53, 0.45]}, {"donor": "O", "B3LYP-D4_lengths_Å": [1.699, 1.699], "ωB97M-V_bond_orders": [1.55, 1.55]}, {"donor": "H₂O", "B3LYP-D4_lengths_Å": [2.102], "ωB97M-V_bond_orders": [0.29]}], "ωB97M-V_charges_e": {"Ru": 1.77, "C₂O₄": -1.12, "O, on average": -0.45, "H₂O": 0.24}, "ωB97M-V_spin_on_the_centre": 0.85, "most_positive_proton": {"on": "O", "ωB97M-V_charge_e": 0.459, "B3LYP-D4_bond_length_Å": 0.976}, "ωB97M-V_levels_eV": {"highest filled": -10.529, "lowest empty": -2.513}, "ωB97M-V_dipole_D": 13.57, "ωB97M-V_SMD_solvation_energy_kJ_per_mol": -133.5, "B3LYP-D4_zero_point_energy_kJ_per_mol": 153.8, "symmetry_number": 1, "searched": {"relaxations by the learned potential": 440, "constitutions ranked by DFT": 55, "forms that DFT began to relax": 18}, "other_forms": [{"form": "[RuO(C₂O₄)(OH)₂]", "spin": "singlet", "shape": "square pyramidal", "donors": {"carboxyl O of C₂O₄": 2, "OH": 2, "O": 1}}, {"form": "[RuO(C₂O₄)(OH)₂(H₂O)]", "spin": "singlet", "shape": "octahedral", "donors": {"carboxyl O of C₂O₄": 2, "H₂O": 1, "OH": 2, "O": 1}}], "B3LYP-D4_harmonic_wavenumbers_cm⁻¹": "75 87 142 158 184 233 247 259 277 340 350 394 418 468 588 597 647 798 829 830 873 888 938 1166 1319 1599 1759 1806 3687 3760", "B3LYP-D4_atoms_Å": "Ru 0.000 0.000 0.000; O 0.751 1.316 -1.205; C -0.030 1.756 -2.192; O 0.320 2.575 -3.001; C -1.435 1.095 -2.180; O -1.584 0.229 -1.214; O -2.280 1.379 -3.002; O 0.109 -1.679 -0.236; O 1.797 -0.008 1.091; O -0.866 0.383 1.411; H 2.019 0.863 1.471; H 2.571 -0.283 0.564", "forms_compared_with_outer_waters": {"about": "Each is from its own search, and as DFT left it. Their free energies are by ωB97M-V and the learned potential's vibrations, and are unsure by about 10 kJ/mol. ", "forms": [{"form": "[RuO₂(C₂O₄)(H₂O)]", "spin": "triplet", "shape": "trigonal bipyramidal", "donors": {"carboxyl O of C₂O₄": 2, "O": 2, "H₂O": 1}, "free_energy_kJ_per_mol": 0}, {"form": "[RuO(C₂O₄)(OH)₂(H₂O)]", "spin": "singlet", "shape": "octahedral", "donors": {"carboxyl O of C₂O₄": 2, "H₂O": 1, "OH": 2, "O": 1}, "free_energy_kJ_per_mol": 21}, {"form": "[RuO(C₂O₄)(OH)₂]", "spin": "singlet", "shape": "trigonal bipyramidal", "donors": {"carboxyl O of C₂O₄": 2, "OH": 2, "O": 1}, "free_energy_kJ_per_mol": 31}]}, "its_clusters_with_outer_waters": [{"hydrogen_bonds_given_to_the_outer_waters": 2, "hydrogen_bonds_taken_from_them": 2, "ωB97M-V_charge_on_them_e": 0.24, "B3LYP-D4_bonds_to_the_centre_Å": {"carboxyl O of C₂O₄": [1.937, 2.043], "O": [1.698, 1.702], "H₂O": [2.031]}, "ωB97M-V_chemical_potential_less_that_with_no_outer_waters_kJ_per_mol": -23.4}], "the_first_cluster's_B3LYP-D4_atoms_Å": "Ru 0.000 0.000 0.000; O 1.305 1.236 -0.723; C 0.990 1.885 -1.833; O 1.749 2.652 -2.379; C -0.420 1.532 -2.369; O -1.022 0.629 -1.653; O -0.868 2.059 -3.369; O -0.063 -1.640 -0.437; O 1.287 -0.307 1.541; O -1.267 0.421 1.056; H 1.056 0.329 2.361; H 2.248 -0.082 1.268; O 3.745 0.235 0.973; H 3.890 0.884 0.248; H 4.072 0.682 1.797; O 3.574 -1.709 5.060; H 4.476 -1.548 4.705; H 3.086 -2.089 4.290; O 0.735 1.231 3.423; H 0.885 2.127 3.009; H 1.433 1.128 4.117; O 4.836 -2.201 1.448; H 4.516 -1.341 1.078; H 5.268 -2.670 0.719; O 4.184 2.291 -0.868; H 3.450 2.489 -1.484; H 5.001 2.424 -1.372; O 1.159 3.579 2.186; H 2.106 3.586 1.907; H 0.620 3.586 1.364; O 4.697 1.370 3.269; H 4.012 1.296 3.973; H 5.309 0.623 3.451; O 2.765 0.847 5.180; H 2.772 1.187 6.088; H 3.015 -0.118 5.234; O 2.386 -2.713 2.742; H 1.857 -1.986 2.359; H 3.225 -2.682 2.232; O -0.564 3.543 -0.041; H -1.277 2.936 0.213; H -1.010 4.388 -0.204; O 3.872 3.573 1.606; H 4.003 3.196 0.709; H 4.246 2.895 2.204; O 5.965 -1.085 3.694; H 6.876 -1.339 3.907; H 5.731 -1.568 2.864"}], "notes_on_the_results": {"doubts": ["[RuO(OH)₄]: In a cluster with outer waters: It has an imaginary wavenumber of 113i cm⁻¹, which was counted as real, so it may not be a minimum."]}, "run_times": ["a search by a learned potential (OrbMol-v2, with a cheap continuum), with single points by B3LYP-D4 in C-PCM water in PySCF, 4 runs (3 to 13 atoms): 18 to 160 s each on 8 vCPUs (AMD EPYC).", "relaxation of the likeliest forms by B3LYP-D4 in C-PCM water, in PySCF, 6 runs (10 to 18 atoms): 38 to 1,276 s each on 8 vCPUs (AMD EPYC, Intel Xeon).", "a search by a learned potential (OrbMol-v2, with a cheap continuum), with single points and forces by B3LYP-D4 in C-PCM water in PySCF, 3 runs (13 atoms): 103 to 209 s each on 8 vCPUs (AMD EPYC, Intel Xeon).", "relaxation of the likeliest forms by B3LYP-D4 in C-PCM water, in PySCF, 3 runs (3 to 10 atoms): 17 to 259 s each on 4 vCPUs (AMD EPYC, Intel Xeon).", "vibrations by B3LYP-D4 in C-PCM water, in PySCF, 4 runs (3 to 10 atoms): 5 to 292 s each on 4 vCPUs (AMD EPYC).", "def2-TZVPD single points in PySCF, in four functionals in SMD water, and in ωB97M-V also in C-PCM and a vacuum, 19 runs (3 to 18 atoms): 11 to 1,219 s each on 4 vCPUs (AMD EPYC, Intel Xeon).", "a search for forms with more bound waters by a learned potential (OrbMol-v2, with a cheap continuum), with single points by B3LYP-D4 in C-PCM water in PySCF (13 atoms): 35 s on 8 vCPUs (Intel Xeon).", "a search of outer waters by a learned potential (OrbMol-v2, with a cheap continuum), 12 runs (44 to 51 atoms): 585 to 1,173 s each on 32 vCPUs (AMD EPYC, Intel Xeon).", "relaxation with outer waters by B3LYP-D4 in C-PCM water, in PySCF, 21 runs (44 to 51 atoms): 292 to 2,015 s each on 16 vCPUs (AMD EPYC, Intel Xeon).", "a search of outer waters by a learned potential (OrbMol-v2, with a cheap continuum), with a closed-shell stand-in for the centre, 9 runs (46 to 51 atoms): 616 to 1,390 s each on 32 vCPUs (AMD EPYC, Intel Xeon).", "def2-TZVPD single points in PySCF, in three functionals in SMD water, 11 runs (44 to 48 atoms): 649 to 2,441 s each on 16 vCPUs (AMD EPYC, Intel Xeon).", "vibrations with outer waters by B3LYP-D4 in C-PCM water, in PySCF, 12 runs (44 to 48 atoms): 1,044 to 1,749 s each on 32 vCPUs (AMD EPYC, Intel Xeon).", "a search by a learned potential (OrbMol-v2, with a cheap continuum), with single points and forces by B3LYP-D4 in C-PCM water in PySCF, 2 runs (18 atoms): 476 to 1,908 s each on 16 vCPUs (AMD EPYC, Intel Xeon).", "vibrations by B3LYP-D4 in C-PCM water, in PySCF, 3 runs (12 to 15 atoms): 173 to 312 s each on 16 vCPUs (AMD EPYC).", "def2-TZVPD single points in PySCF, in three functionals in SMD water (51 atoms): 1,374 s on 32 vCPUs (AMD EPYC)."]}